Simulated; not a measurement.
{"material": "amorphous Ta₂Zr₂O₉ on Si", "family": "amorphous insulators on silicon, germanium and other cubic channels", "design": {"channel": "Si", "host": "Zr", "guest": "Ta", "share": 0.5, "nitrogen": 0}, "what": "band alignment of amorphous Ta₂Zr₂O₉ and Si(001), as the mean of 10 stacks", "method": "A stack is periodic, with two abrupt interfaces on Si(001), and has no native oxide, interlayer, hydrogen or fixed charge. The insulator has just enough extra anions to take the electrons of the faces' cut bonds. The insulator was melted and quenched between the faces by the learned potential PET-MAD, with every mass set to 25 u, under restraints that keep the channel whole, its back bonds free of anions, the anions apart and the film unpolarised. Then r²SCAN relaxed it for up to about eight steps at one k-point, with the channel's inner planes held, and lined up the two sides by the potentials at their atoms. The insulator's edges are medians over 6 cells of the glass alone, which PET-MAD quenched and r²SCAN relaxed. They are from PBE0 with 1/ε∞ of exact exchange, in one snapshot of PET-MAD's zero-point and 300 K vibrations. The channel's edges are HSE06's at r²SCAN's lattice, with the valence edge raised as spin–orbit coupling raises r²SCAN's. The code is our DFT code, but for the channel's lattice and spin–orbit shift and the glass's ε∞, which are VASP's. The optical permittivity is from r²SCAN in VASP.", "check_against_measurements": {"summary": "This method failed its check, against internal photoemission from one group on 12 channels and photoemission from seven groups on silicon. Between channels, a change in the insulator's conduction edge over the channel's valence edge was 0.68 eV off (root mean square), where 0.5 was allowed and predicting no change gives 0.70. A change of insulator was 0.69 eV off for electrons, against 0.64, and 0.87 for holes, against 0.92. Without silica, both were about twice as far off as predicting no change. Against internal photoemission, the conduction edges of insulators other than silica lay 0.5 eV too low on silicon, on average, and 0.5 eV too high on germanium. Barriers for holes were 0.7 eV too high on average, and Al₂O₃'s and HfO₂'s on silicon 0.9 to 2.3 eV too high. Nine of the alloy channels weren't compared, SiGe among them. The channel's gap, which the barrier for electrons subtracts, is unchecked, as are the density, the permittivity and the bonds.", "properties": {}}, "caveats": ["The potential feels no long-range field, and it sets where the ions near the interface end up, and so the interface's dipole. Melting eight pairs again in r²SCAN moved their mean barriers by up to 0.7 eV, and the standard errors leave that out.", "A stack has a gap if r²SCAN gives it over 0.3 eV at its one k-point. The others are averaged in, and the mean is unsound if they are the majority.", "By our own rule, a cell is partly crystallised if its cations' strongest Bragg peak is over half a perfect crystal's. Glassy ones have 0.15 to 0.4 of it, and some lie between.", "The hybrid's gaps of these glasses can miss those of real films by about 2 eV either way. Silica's is 9.9 eV against a measured 8.9 (Afanas'ev and Stesmans, 2000)."], "against_photoemission": "This very pair wasn't compared. In the check's Ta₂O₅ on Si, the barrier for holes is 0.53 eV above one group's measured value. In the check's ZrO₂ on Si, the insulator's conduction edge over the channel's valence edge is 0.57 eV below the median of 3 series of measurements (whose values span 1.0 eV), and the barrier for holes is 0.30 eV above the median of 3 series of measurements (whose values span 0.6 eV). This design may miss by another amount.", "percent_of_stacks_with_a_gap": 100.0, "channel_gap_ev": 1.117, "values": {"electron_barrier_ev": 0.8, "hole_barrier_ev": 3.636, "insulator_gap_ev": 5.552, "density_g_cm3": 6.254, "optical_permittivity": 4.12}, "standard_errors_of_sampling": {"electron_barrier_ev": 0.062, "hole_barrier_ev": 0.085, "insulator_gap_ev": 0.079, "density_g_cm3": 0.069, "optical_permittivity": 0.072}, "standard_deviation_between_stacks_ev": 0.164, "with_the_glass_edges_from": {"r2scan": {"electron_barrier_ev": 0.203, "hole_barrier_ev": 2.807}, "hse06": {"electron_barrier_ev": 0.585, "hole_barrier_ev": 3.495}, "dielectric_dependent_pbe0_at_rest": {"electron_barrier_ev": 0.951, "hole_barrier_ev": 3.867}}, "partly_crystallised_but_counted_with_the_rest": {"stacks": "0 of 10", "cells_of_the_glass": "0 of 6"}, "definitions": "The barrier for holes is the channel's valence edge less the insulator's, and that for electrons is the insulator's conduction edge less the channel's. By our own rule, the glass's valence edge passes over one filled level for every 20 anions, which in oxides usually puts it 0.2 to 0.7 eV under the highest, and with nitrogen can put it further. Its conduction edge passes over up to as many empty levels that are spread over fewer than ten atoms.", "run_times": ["r²SCAN and HSE06 on the channel's crystal in our DFT code (8 atoms): 26 s on 16 vCPUs (Intel Xeon).", "melt, quench and vibrations of the glass with PET-MAD, 6 runs (104 atoms): 978 to 2,252 s each on 4 vCPUs (AMD EPYC, Intel Xeon).", "r²SCAN relaxation of the glass in our DFT code, 6 runs (104 atoms): 138 to 628 s each on 16 vCPUs (AMD EPYC, Intel Xeon).", "levels of the glass in our DFT code, once with HSE06 and twice with dielectric-dependent PBE0, 6 runs (104 atoms): 210 to 450 s each on 16 vCPUs (AMD EPYC).", "melt and quench of the insulator on the channel with PET-MAD, 10 runs (208 atoms): 458 to 1,160 s each on 16 vCPUs (AMD EPYC, Intel Xeon).", "r²SCAN relaxation of the stack in our DFT code, 10 runs (208 atoms): 94 to 381 s each on 16 vCPUs (AMD EPYC, Intel Xeon)."]}